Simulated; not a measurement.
{"formula": "SnF4", "space_group": "I4/mmm", "property": "point defect", "of": {"defect": "interstitial Li"}, "method": {"name": "r²SCAN+rVV10 supercell at one k-point, searched from several starting structures in PBEsol, corrected for its size, and set against HSE06's band edges", "program": "VASP 6.6.1, with our DFT code for the band edges and the permittivity, and pydefect 0.10.1 for the correction", "known_error": "This sort of defect wasn't checked systematically, but donors' levels deeper than 0.1 eV were 0.4 eV from measured ones on average, and anion vacancies' 0.6 eV; formation energies were 0.5 eV off for Schottky and Frenkel pairs, nearly all in halides, and a like calculation of neutral oxygen vacancies was 0.8 eV off."}, "notes": ["Charges from +1 to −1 were calculated, in a supercell of 80 atoms whose images lie 11.2 Å apart. There, at one mean-value k-point, away from Γ, VASP relaxed nine defect structures with PBEsol, and then, with r²SCAN+rVV10, the best at each charge that the defect held. A relaxation stops, often at its first step in the second functional, once it is predicted to gain under 4 meV more in the first or 8 meV in the second, and that gain is counted. One that runs out of steps may have up to 50 meV left. The size correction (after Kumagai and Oba) uses a static permittivity of 4.0 to 10.5 by axis.", "Only its likeliest places were calculated, so a lower one may have been missed. Only the nearest neighbours are listed, so longer bonds may be left out. HSE06 often makes so wide a gap too narrow, by a few tenths of an eV or, in the widest, by over 2 eV, so levels may lie further from one edge or both than is given, and one just inside the true gap may be missed. The edges' error also passes into the formation energies of charged states, and of those with a shallow or localised carrier.", "The remaining notes are on the crystal's structure and ground state.", "The gap of a halide in r²SCAN+rVV10 is typically 25 to 35% too narrow, by our tests."], "caution": "Some of these results are doubtful; see the notes after them.", "values": {"host_band_gap_eV": 5.67, "stable_charges": [1, 0], "further_charges_may_be_stable": true, "transition_levels": [{"charges": "+1/0", "above_valence_band_eV": null, "below_conduction_band_eV": null}], "formation_energy_with_fermi_level_at_valence_band_top_eV": {"+1": -3.72, "0": null}, "formation_energy_with_fermi_level_in_mid_gap_eV": -0.88, "growth_for_these_energies": {"favours_the_defect": "most", "chemical_potentials_from_elements_at_0_K_eV": {"Li": -4.18}, "in_equilibrium_with": ["solid SnF₃ (structure by analogy)", "solid Li₂SnF₆ from the Materials Project"]}, "unpaired_electrons": {"+1": 0, "0": 1}}, "structure": {"cell": {"a": 4.062, "c": 7.67}, "sites": [["Sn", "2a", 0, 0, 0], ["F", "4c", 0, 0.5, 0], ["F", "4e", 0, 0, 0.2462]], "relaxed_in": "r²SCAN+rVV10", "starting_structure": "a measured one from the Crystallography Open Database"}, "ground_state": {"method": "r²SCAN+rVV10", "program": "our DFT code", "energy_above_hull_meV_per_atom": 0, "magnetic_order": "none"}, "notes_on_the_results": {"notes": ["Aligned by the mean electrostatic potential, HSE06's valence-band top lies 1.13 eV below r²SCAN+rVV10's, and its conduction-band bottom 0.36 eV above r²SCAN+rVV10's, whose gap is 4.18 eV with the supercell's settings. These values leave out spin–orbit coupling, which hardly changes the ground state's gap. Unless it is said below, a deep level stays put while those edges move, so its depth changes by that edge's shift.", "It isn't known whether the defect can turn negative.", "At a charge of +1, it has 6 F at 1.91 to 2.00 Å. At a charge of 0 the defect has the localised electron. 45% of its orbital is on one Sn, with 23% in all on two F nearby. The Sn's 6 bonds to F, of 1.90 to 2.09 Å, lengthen by between 0.10 and 0.16 Å.", "From its element at 0 K, whatever else that would form, it costs 4.18 eV less.", "The following capture's numbers are only for information, and aren't settled, since the energy of one of its two charges isn't. At a charge of 0 the defect can capture a hole from the valence-band top, which frees 4.89 eV. The atoms then move, by 3.3 amu^½ Å in mass-weighted distance, and give 1.59 eV to phonons, so the emission peaks at 3.30 eV. Of that relaxation, 0.46 eV is the correction for the cell's size, mostly for the ions' polarisation beyond it. The motion and its forces are only those within the cell. By the forces that set off that motion, the phonons' mean energy is 62 meV, and so the Huang–Rhys factor is 26. That makes the band 0.74 eV wide at half its height in the cold, and 0.81 eV at 300 K. The two states' parabolas cross 1.7 eV up, which is the classical barrier to capture without light. Any error in HSE06's gap passes into these energies.", "At a charge of 0 the electron is loosely trapped. In our tests such ones came out up to 1.1 eV deeper than in HSE06, so that charge's energy and levels aren't settled.", "These numbers aren't settled, and are only for information. With the Fermi level at the valence-band top, the formation energy came out at 1.17 eV at a charge of 0. A localised carrier's energy is from an orbital of the distorted cell without it, and moves with its band edge from r²SCAN to HSE06. Counted from the valence-band top, the runs put the level (+1/0) at 4.89 eV.", "F₂ is taken as no richer than at 1000 K and 1 bar, and all else is at 0 K. With the Fermi level less than 3.72 eV above the valence-band top its energy is below zero, so it would form until it had pushed the Fermi level back.", "The remaining notes are on the crystal's structure and ground state.", "Learned potentials relaxed some other structures of this formula and put them higher, and DFT didn't calculate them, so one may still be lower."]}, "run_times": {"this_property": ["Our DFT code, r²SCAN single point, 2 runs (5 atoms): 4 s (128 k-points) and 6 s (600 k-points) on 4 vCPUs (AMD EPYC).", "Our DFT code, r²SCAN single point with band energies, 3 runs (5 atoms): from 4 s (7×7×7 k-mesh, bands at 4 k-points) to 7 s (128 k-points, bands at 90 k-points) on 4 vCPUs (AMD EPYC), summing to 16 s.", "Our DFT code, HSE06 single point with band energies (5 atoms, 75 k-points, bands at 1 k-point): 8 s on 16 vCPUs (AMD EPYC).", "Our DFT code, r²SCAN DFPT Γ-point phonons, permittivity and Born charges with their ground state (5 atoms, 128 k-points, further k-points of its own for the field's response): 15 s on 4 vCPUs (AMD EPYC).", "pydefect, finite-size charge corrections, 12 runs: 2 to 3 s each on 4 vCPUs (AMD EPYC), summing to 35 s.", "Its runs, timed or not, include those on the perfect crystal, and any on an element, but not those behind its hull of competing phases."]}}